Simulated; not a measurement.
{"formula": "Cs5NpS6", "space_group": "C2/m", "property": "electric field gradients and quadrupole couplings", "method": {"name": "r²SCAN+rVV10", "program": "dft", "known_error": "In our tests on 74 crystals, 83 quadrupole couplings of various elements lay typically 10% from the measured ones, and within 25% four times in five, though small ones can be far off."}, "notes": ["The gradients are for atoms at rest. Vzz is the tensor's principal value of largest size. A coupling is the size of eQVzz/h, for the isotope's tabulated quadrupole moment Q (Stone, IAEA, INDC(NDS)-0833, 2021). A site's number counts its element's sites in the structure's order.", "Spin–orbit coupling is left out, which can move the gradients at and beside Np. In our tests it moved some heavy elements' by next to nothing, and Bi's in Bi₂Se₃ by over half.", "The remaining notes are on the crystal's structure and ground state.", "With spin–orbit coupling a gap in r²SCAN+rVV10 is usually too narrow, so it needn't be nearer the real one than the gap without."], "caution": "The crystal's structure or ground state is in some doubt; see the notes after the results.", "structure": {"cell": {"a": 8.311, "b": 13.914, "c": 7.864, "beta": 110.07}, "sites": [["Cs", "2a", 0, 0, 0], ["Cs", "4g", 0, 0.3171, 0], ["Cs", "4h", 0, 0.1617, 0.5], ["Np", "2d", 0, 0.5, 0.5], ["S", "4i", 0.3245, 0, 0.7029], ["S", "8j", 0.1903, 0.3724, 0.6937]], "relaxed_in": "r²SCAN+rVV10", "starting_structure": "a calculated one from the Alexandria database"}, "values": {"sites": {"Cs1": {"Vzz_1e21_V_per_m2": -17.9, "asymmetry": 0.49, "isotope": "133Cs", "quadrupole_coupling_size_MHz": 1.49, "highest_NQR_line_MHz": 0.311}, "Cs2": {"Vzz_1e21_V_per_m2": -7.5, "asymmetry": 0.5, "isotope": "133Cs", "quadrupole_coupling_size_MHz": 0.622, "highest_NQR_line_MHz": 0.13}, "Cs3": {"Vzz_1e21_V_per_m2": 10.8, "asymmetry": 0.32, "isotope": "133Cs", "quadrupole_coupling_size_MHz": 0.892, "highest_NQR_line_MHz": 0.189}, "Np": {"Vzz_1e21_V_per_m2": null}, "S1": {"Vzz_1e21_V_per_m2": 2.85, "asymmetry": 0.08, "Vzz_axis": "towards a neighbouring Np", "isotope": "33S", "quadrupole_coupling_size_MHz": 4.78, "highest_NQR_line_MHz": 2.39}, "S2": {"Vzz_1e21_V_per_m2": 2.85, "asymmetry": 0.04, "Vzz_axis": "towards a neighbouring Np", "isotope": "33S", "quadrupole_coupling_size_MHz": 4.79, "highest_NQR_line_MHz": 2.39}}}, "ground_state": {"method": "r²SCAN+rVV10", "program": "dft", "energy_above_hull_meV_per_atom": 108, "magnetic_order": "none"}, "notes_on_the_results": {"notes": ["In 10²¹ V/m², Vzz comes out as −2.46 (asymmetry 0.32) at Np. That isn't given as a value, since the f shell may be partly filled, and this calculation can't be relied on for which of its orbitals are filled.", "By Löwdin's projections, S1's p orbital along the axis of Vzz holds 1.41 electrons, and the two across it 1.53 each on average; S2's p orbital along the axis of Vzz holds 1.42 electrons, and the two across it 1.53 each on average. These counts move charge from anions to cations, so they compare only between sites with like neighbours, and to about 0.03 electron. In our tests an imbalance of under 0.2 electron followed the gradient poorly.", "The remaining notes are on the crystal's structure and ground state.", "At its size, the gap in r²SCAN+rVV10 is typically 20 to 40% too narrow, by our tests, and can be under half the real one."]}, "run_times": {"this_property": ["r²SCAN+rVV10 single point with electric field gradients (12 atoms, 96 k-points): 31 s on 16 vCPUs (Intel Xeon).", "r²SCAN+rVV10 single point (12 atoms, 96 k-points): 40 s on 16 vCPUs (Intel Xeon).", "Together these used 19 vCPU-minutes."]}}